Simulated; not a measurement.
{"material": "Ce(111) on V₂C(111) (ζ-Fe₂N structure)", "family": "metal films on conducting carbides and nitrides", "design": {"metal": "Ce(111)", "substrate": "V2C(111)"}, "method": "The DFT code. r²SCAN+rVV10 with PAW at 450 eV, with spin where the film is Fe, Co, Ni or Cr. A film of four planes (six for Ga, Sb and Bi) is strained to share a cell with the ceramic's slab, usually of up to 140 atoms. PET-MAD picks the best of 16 placings, and DFT relaxes the ceramic's upper half and the film's two nearest planes, with the rest of the film rigid. Each material's crystal and surface energy were calculated once beforehand, and aren't among a design's timed runs.", "check_against_measurements": {"summary": "The work of adhesion was compared with published wetting, mostly read at second hand (Samsonov 1980, Xiao 1996, Nicholas 1998, Frage 2002, and others). Nearly all is of liquid drops, whose works were divided by 0.78, the median ratio of the liquids' measured tensions to the calculated surface energies. Only six pairs on these crystals were scored, too few for a verdict. Changes between Ag, Cu, Co and Ni on TiN were 0.89 J/m² off, against 1.68 for predicting none. The one change of substrate was 2.7 J/m² off, against a single doubtful angle for Co on ZrN, so the least change is supported only for a change of metal. On TiN and TiC, Ag, Cu, Co and Sn came out 0.5 to 1.2 J/m² too high. Pairs that reacted in the laboratory or were disputed were left out, though some are allowed here, such as Co on TiC. The angle was not scored, and the height is unchecked. Those six are all on the rock salt structure. Two that were found later, Cu on Mo₂C and Ag on Ti₂SnC, were missed by 0.1 and 0.2 J/m². The second was calculated to wet fully, so its value is just twice silver's surface energy. The other structures are unchecked, as are films of Sb, Bi and compounds.", "properties": {"work of adhesion": {"bar": "missed, with an error in a change of 1.30 J/m² where at most 0.45 was allowed, on 4 independent changes where 8 were needed", "least_change_taken_as_resolved": "1.5 J/m²"}}}, "no_result": "A structure did not settle.", "run_times": ["search of a film's placings with PET-MAD (164 atoms): 141 s on 16 vCPUs (AMD EPYC).", "r²SCAN+rVV10 relaxation of a slab, 9 runs (56 to 164 atoms): 5,234 to 8,957 s each on 16 vCPUs (AMD EPYC, Intel Xeon).", "r²SCAN+rVV10 relaxation of a slab (108 atoms): 94 s on 16 vCPUs (AMD EPYC)."]}